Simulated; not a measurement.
{"formula": "Mg3Ir3Zn2B", "space_group": "P-62m", "property": "Bader charges", "method": {"name": "r²SCAN, with Bader's analysis of the density", "program": "our DFT code", "known_error": "In our tests on over 100 crystals, our DFT code's and VASP's mean charges of an element differed by 0.01 e in the median, and by about 0.3 e at most, in perchlorates, where our DFT code's match a calculation with all the electrons."}, "notes": ["A Bader charge is not an oxidation state: in a salt it's usually smaller, and in an alloy it also counts how the atoms share the space.", "Our own script averages the atoms' charges, and gives any maximum of the density on a bond between two like atoms of a non-metal or metalloid to those atoms.", "Electrons between the atoms, as in an electride, count as an atom's unless the density has a maximum there.", "The values leave out spin–orbit coupling."], "values": {"mean_charges_e": {"Mg": 1.62, "Ir": -1.36, "Zn": -0.43, "B": 0.05}, "mean_basin_volumes_Å3": {"Mg": 5.0, "Ir": 22.5, "Zn": 16.5, "B": 7.0}}, "structure": {"cell": {"a": 6.891, "c": 2.986}, "sites": [["Mg", "3f", 0.3813, 0, 0], ["Ir", "3g", 0.7557, 0, 0.5], ["Zn", "2d", "1/3", "2/3", 0.5], ["B", "1a", 0, 0, 0]], "relaxed_in": "r²SCAN", "starting_structure": "a calculated one from the Alexandria database"}, "ground_state": {"method": "r²SCAN", "program": "our DFT code", "energy_above_hull_meV_per_atom": 29, "magnetic_order": "none"}, "run_times": {"this_property": ["Our DFT code, r²SCAN single point with Bader charges (9 atoms, 833 k-points): 33 s on 4 vCPUs (AMD EPYC)."]}}